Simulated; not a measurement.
{"formula": "Ti2Ge3Si", "space_group": "C222_1", "property": "pair of antisites", "of": {"defect": "Ge and Si on each other's sites", "charge": 0}, "method": {"name": "r²SCAN supercell, relaxed in a fixed cell", "program": "dft", "known_error": "It wasn't checked against measurement; in seven tests a larger cell changed it by up to 0.34 eV, and may change it by more where the two atoms aren't neighbours or leave their sites."}, "notes": ["Two nearby atoms of unlike elements, from among Ge, Si and Ti, were exchanged in a supercell of 48 atoms that repeats every 9.9 Å, and all atoms were relaxed in the fixed cell.", "An element's sites are numbered in the order in which the structure lists them."], "structure": {"cell": {"a": 4.967, "b": 8.526, "c": 8.701}, "sites": [["Ti", "4a", 0.2468, 0, 0], ["Ti", "4b", 0, 0.2484, 0.25], ["Ge", "4b", 0, 0.5824, 0.25], ["Ge", "8c", 0.2443, 0.1661, 0.5032], ["Si", "4b", 0, 0.9156, 0.25]], "relaxed_in": "r²SCAN", "starting_structure": "an ordered model of a disordered alloy, made by putting other elements into a structure from the Materials Project or the Crystallography Open Database and relaxing it with the learned potential PET-OMat"}, "values": {"energy_to_exchange_two_nearby_atoms_eV": -0.03}, "ground_state": {"method": "r²SCAN", "program": "dft", "energy_above_hull_meV_per_atom": 77, "magnetic_order": "none"}, "notes_on_the_results": {"notes": ["The cheapest pair is Ge2–Si (2.56 Å), whose exchange takes −0.03 eV. Since that is below zero, the crystal is lower with some atoms exchanged than in this order.", "The mean distance to the atoms that were nearest to each site goes from 2.74 to 2.72 Å with Si on Ge2's site (4 Ti and 5 Ge, which end at 2.57 to 2.86 Å) and from 2.75 to 2.77 Å with Ge on Si's site (5 Ti, 4 Ge and 1 Si, which end at 2.57 to 2.90 Å).", "A learned potential (PET-OMat) gave DFT its first guesses, and found no other low minimum by pushing the atoms around this pair, leaving aside any in which it goes back. Also relaxed: Ge1–Si (2.86 Å), 0.01 eV higher; Ge1–Si (2.84 Å), 0.02 eV higher. Further pairs were relaxed only with that potential, which puts Si–Ti1 (2.60 Å), Si–Ti2 (2.84 Å), Ge1–Ti2 (2.85 Å) and 8 more higher, though it can misrank them."]}, "run_times": {"this_property": ["The learned potential PET-OMat, relaxations of a supercell with an antisite pair (48 atoms, 14 defect positions): 25 s on 16 vCPUs (Intel Xeon).", "r²SCAN relaxation in a fixed cell, 4 runs (48 atoms, 3×3×3 k-mesh, 4 steps): 41 to 97 s each on 16 vCPUs (AMD EPYC), summing to 4.0 min.", "r²SCAN single point, 10 runs: from 19 s (12 atoms, 864 k-points) to 4.4 min (48 atoms, 6×6×6 k-mesh) on 16 vCPUs (AMD EPYC), summing to 19 min.", "r²SCAN single point (12 atoms, 108 k-points): 12 s on 4 vCPUs (AMD EPYC).", "Together these used 6.2 vCPU-hours.", "Its runs, timed or not, include those on the perfect crystal."]}}